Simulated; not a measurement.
{"formula": "AgInW2O8", "space_group": "C2/c", "property": "band gap under pressure", "method": {"name": "r²SCAN, from cells of slightly less and more volume with the shape and atoms relaxed, at 0 K", "program": "dft", "known_error": "In our tests of r²SCAN on nine mostly stiff crystals without moments, the gap's dE/d ln V was on average 1.0 eV from the measured one and its dE/dP 7 meV per GPa, though a soft crystal's error per GPa can be many times that."}, "notes": ["The slopes leave out spin–orbit coupling, which can change them.", "The remaining notes are on the crystal's structure and ground state.", "r²SCAN puts Cu's and Ag's filled d levels too high, so such a compound's gap is typically 0.8 to 1.5 eV too narrow, and can close."], "structure": {"cell": {"a": 10.026, "b": 11.815, "c": 5.061, "beta": 90.82}, "sites": [["Ag", "4e", 0, 0.1438, 0.25], ["In", "4e", 0, 0.667, 0.25], ["W", "8f", 0.2455, 0.4113, 0.2579], ["O", "8f", 0.1208, 0.3241, 0.1016], ["O", "8f", 0.1352, 0.1914, 0.6336], ["O", "8f", 0.14, 0.4428, 0.5694], ["O", "8f", 0.1594, 0.0412, 0.0385]], "relaxed_in": "r²SCAN", "starting_structure": "a guess, made by putting other elements into another crystal's structure, and relaxing or resizing it with learned potentials"}, "values": {"gap_slope_with_pressure_meV_per_GPa": -25.5, "gap_slope_with_log_volume_eV": 3.28, "least_direct_gap_slope_with_log_volume_eV": 3.0, "hydrostatic_bulk_modulus_GPa": 129}, "ground_state": {"method": "r²SCAN", "program": "dft", "energy_above_hull_meV_per_atom": 0, "band_gap_eV": 2.21, "band_gap_with_spin_orbit_eV": 2.16, "magnetic_order": "none"}, "notes_on_the_results": {"notes": ["With 2% less and more volume (steps of 0.02 in ln V), and the shape and atoms relaxed, the pressure changes by +2.72 and −2.42 GPa, which is a bulk modulus of 129 GPa. Each 1% of volume changes a by 0.28%, b by 0.48% and c by 0.24%, and the angles too.", "The r²SCAN gap changes by −63 meV when squeezed and by +69 meV when stretched, so dE/d ln V is 3.28 eV and dE/dP is −25.5 meV per GPa.", "The least direct gap changes by −57 meV when squeezed and by +63 meV when stretched, so its dE/d ln V is 3.00 eV and its dE/dP is −23.4 meV per GPa."]}, "run_times": {"this_property": ["r²SCAN relaxation in a fixed cell, 7 runs (24 atoms, 128 k-points): from 11 s (3 steps) to 66 s (6 steps) on 16 vCPUs, summing to 3.9 min.", "r²SCAN single point with band energies, 3 runs (24 atoms, 30 k-points, bands at 29 k-points): 4 to 6 s each on 16 vCPUs (AMD EPYC), summing to 15 s.", "Together these used 66 vCPU-minutes."]}}